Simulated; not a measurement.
{"series": "the step H in the O vacancy + H on a nearby anion → the vacancy + H₂, in a cell of charge +2, at the O vacancy of amorphous InGaZnO₄ in a stack of amorphous HfO₂ on amorphous InGaZnO₄, by its depth at interface 2, amorphous InGaZnO₄ over amorphous HfO₂", "what_changes": "its depth, and with it the local bonds and strain, which differ from site to site", "about": "These values are gathered from the members' own records, and the series may have further members that aren't given here. A pair of members is compared in the methods that have both. The methods disagree on it if two put it in opposite orders, each by more than any stated margin, and it's otherwise too close to tell if one is within that margin. Signs are counted likewise. A percentage is null where the mean size is within the margin. Agreement between methods doesn't show that they're right.", "quantities": [{"quantity": "the barrier from the start, in eV", "methods_and_checks": ["Plane-wave PAW DFT, with waves that fade out about a cutoff of 510 eV and end at 561, the one k-point (¼, ¼, ¼) and 0.01 eV of Gaussian smearing. A learned potential proposed each route, and r²SCAN and HSE06 each relaxed its ends and its elastic band, unless a member's note says otherwise. The other hybrids are single points on HSE06's path, and the other functionals on r²SCAN's. Each member has its own lowest route, so the partner atoms can differ, as well as what the series changes. A route has a start and an end. Each is this route's own local minimum, with the reactants or the products side by side, and their lowest form can lie well under it. Against 10 measured activation energies of H₂'s reaction with dangling bonds and of the H's loss, with zero-point terms, HSE06 was 0.35 eV off on average (16% of their size). That missed our marks, but beat predicting no change between like cases. The others' mean misses were: HISS 0.36 eV (17%), r²SCAN 0.39 eV (18%). At the Si and Ge of a channel, its barriers counted from H₂ in the gas were on average 0.33 eV too low (21%), and its energies to free an H atom 0.48 eV too high (18%). Some of the measured barriers count from H₂ dissolved in the oxide, which could move that first error by 0.1 eV (6%) either way. Those are all in Si, SiGe, SiC or SiO₂, and no other material's, passivant's or step's energy was checked."], "members": [{"member": "at a depth of -0.5 Å (O238, which was bonded to two Hf, one In and one Zn)", "note": "In r²SCAN another route's start, with the reactants placed otherwise, lies 0.68 eV under this one's, so the barrier from there is that much higher.", "HSE06": 0.62, "HISS": 0.7, "r²SCAN": 0.48}, {"member": "at a depth of 2.0 Å (O133, which was bonded to two Ga, one In and one Zn)", "note": "In HSE06 and r²SCAN the program warned that an end may lie above its minimum, which would make the barrier from it too low. In HSE06 an atom over 5 Å away moves by over 0.4 Å between the ends, so the energies may include a change in the stack itself. In HSE06 and r²SCAN the top still has the end's bonds unstretched. They change between other images, where a top of their own wasn't climbed, and could be higher. In HSE06 the path dips at least 0.19 eV under its start on that side of the top, so the barrier from that dip is higher. In r²SCAN the path dips at least 0.07 eV under its start on that side of the top, so the barrier from that dip is higher. The two paths differ in whether In37–O220, O67–Hf145, Hf153–O184, In31–O61, Zn52–O220 and Zn43–O69 change, so some of the functionals' spread may come from that.", "HSE06": 1.22, "HISS": 1.11, "r²SCAN": 1.36}, {"member": "at a depth of 2.6 Å (O102, which was bonded to two In, one Ga and one Zn)", "note": "In HSE06 and r²SCAN the end reacted as it relaxed, so it was relaxed again with Ga13–H261, Zn52–H261 and In36–H261 held apart, at about a learned potential's distance. It is no minimum, and energies that count from it depend on that distance. In HSE06 and r²SCAN the end's H₂ is stretched, so it is bound to the site and not free. In HSE06 and r²SCAN the program warned that the band's barrier is doubtful. In HSE06 and r²SCAN no point of the path is higher than its end, which stands for the top. The two paths differ in whether Zn52–O220 and In39–O204 change, so some of the functionals' spread may come from that.", "HSE06": 1.7, "HISS": 1.75, "r²SCAN": 1.62}, {"member": "at a depth of 6.7 Å (O122, which was bonded to two Ga and one Zn)", "note": "In r²SCAN the end's H₂ is stretched, so it is bound to the site and not free. In r²SCAN the end lies under 0.03 eV below the top, and so is hardly a minimum. In r²SCAN another route's start, with the reactants placed otherwise, lies 0.36 eV under this one's, so the barrier from there is that much higher.", "r²SCAN": 1.18}]}, {"quantity": "the reverse barrier, in eV", "methods_and_checks": ["Plane-wave PAW DFT, with waves that fade out about a cutoff of 510 eV and end at 561, the one k-point (¼, ¼, ¼) and 0.01 eV of Gaussian smearing. A learned potential proposed each route, and r²SCAN and HSE06 each relaxed its ends and its elastic band, unless a member's note says otherwise. The other hybrids are single points on HSE06's path, and the other functionals on r²SCAN's. Each member has its own lowest route, so the partner atoms can differ, as well as what the series changes. A route has a start and an end. Each is this route's own local minimum, with the reactants or the products side by side, and their lowest form can lie well under it. Against 10 measured activation energies of H₂'s reaction with dangling bonds and of the H's loss, with zero-point terms, HSE06 was 0.35 eV off on average (16% of their size). That missed our marks, but beat predicting no change between like cases. The others' mean misses were: HISS 0.36 eV (17%), r²SCAN 0.39 eV (18%). At the Si and Ge of a channel, its barriers counted from H₂ in the gas were on average 0.33 eV too low (21%), and its energies to free an H atom 0.48 eV too high (18%). Some of the measured barriers count from H₂ dissolved in the oxide, which could move that first error by 0.1 eV (6%) either way. Those are all in Si, SiGe, SiC or SiO₂, and no other material's, passivant's or step's energy was checked."], "members": [{"member": "at a depth of -0.5 Å (O238, which was bonded to two Hf, one In and one Zn)", "note": "In r²SCAN another route's start, with the reactants placed otherwise, lies 0.68 eV under this one's, so the barrier from there is that much higher.", "HSE06": 0.23, "HISS": 0.27, "r²SCAN": 0.24}, {"member": "at a depth of 2.0 Å (O133, which was bonded to two Ga, one In and one Zn)", "note": "In HSE06 and r²SCAN the program warned that an end may lie above its minimum, which would make the barrier from it too low. In HSE06 an atom over 5 Å away moves by over 0.4 Å between the ends, so the energies may include a change in the stack itself. In HSE06 and r²SCAN the top still has the end's bonds unstretched. They change between other images, where a top of their own wasn't climbed, and could be higher. In HSE06 the path dips at least 0.19 eV under its start on that side of the top, so the barrier from that dip is higher. In r²SCAN the path dips at least 0.07 eV under its start on that side of the top, so the barrier from that dip is higher. The two paths differ in whether In37–O220, O67–Hf145, Hf153–O184, In31–O61, Zn52–O220 and Zn43–O69 change, so some of the functionals' spread may come from that.", "HSE06": 0.82, "HISS": 0.87, "r²SCAN": 0.82}, {"member": "at a depth of 2.6 Å (O102, which was bonded to two In, one Ga and one Zn)", "note": "In HSE06 and r²SCAN the end reacted as it relaxed, so it was relaxed again with Ga13–H261, Zn52–H261 and In36–H261 held apart, at about a learned potential's distance. It is no minimum, and energies that count from it depend on that distance. In HSE06 and r²SCAN the end's H₂ is stretched, so it is bound to the site and not free. In HSE06 and r²SCAN the program warned that the band's barrier is doubtful. In HSE06 and r²SCAN no point of the path is higher than its end, which stands for the top. The two paths differ in whether Zn52–O220 and In39–O204 change, so some of the functionals' spread may come from that.", "HSE06": 0.0, "HISS": 0.0, "r²SCAN": 0.0}, {"member": "at a depth of 6.7 Å (O122, which was bonded to two Ga and one Zn)", "note": "In r²SCAN the end's H₂ is stretched, so it is bound to the site and not free. In r²SCAN the end lies under 0.03 eV below the top, and so is hardly a minimum. In r²SCAN another route's start, with the reactants placed otherwise, lies 0.36 eV under this one's, so the barrier from there is that much higher.", "HSE06": 0.02, "HISS": 0.06, "r²SCAN": 0.01}], "agreement": {"margin": 0.05, "all methods": {"on_each_member's_sign": {"agree": 2, "disagree": 0, "too_close_to_tell": 2}, "on_each_pair's_order": {"agree": 5, "disagree": 0, "too_close_to_tell": 1}}, "HISS against HSE06": {"on_each_member's_sign": {"agree": 2, "disagree": 0, "too_close_to_tell": 2}, "on_each_pair's_order": {"agree": 5, "disagree": 0, "too_close_to_tell": 1}, "mean_difference": 0.0325, "mean_absolute_difference_as_percent_of_the_mean_size": 12.1, "mean_absolute_difference_in_changes_between_members_as_percent_of_their_mean_size": 5.6}, "r²SCAN against HSE06": {"on_each_member's_sign": {"agree": 2, "disagree": 0, "too_close_to_tell": 2}, "on_each_pair's_order": {"agree": 5, "disagree": 0, "too_close_to_tell": 1}, "mean_difference": 0.0, "mean_absolute_difference_as_percent_of_the_mean_size": 1.9, "mean_absolute_difference_in_changes_between_members_as_percent_of_their_mean_size": 2.2}}}, {"quantity": "the reaction energy, in eV", "methods_and_checks": ["Plane-wave PAW DFT, with waves that fade out about a cutoff of 510 eV and end at 561, the one k-point (¼, ¼, ¼) and 0.01 eV of Gaussian smearing. A learned potential proposed each route, and r²SCAN and HSE06 each relaxed its ends and its elastic band, unless a member's note says otherwise. The other hybrids are single points on HSE06's path, and the other functionals on r²SCAN's. Each member has its own lowest route, so the partner atoms can differ, as well as what the series changes. A route has a start and an end. Each is this route's own local minimum, with the reactants or the products side by side, and their lowest form can lie well under it. Against 10 measured activation energies of H₂'s reaction with dangling bonds and of the H's loss, with zero-point terms, HSE06 was 0.35 eV off on average (16% of their size). That missed our marks, but beat predicting no change between like cases. The others' mean misses were: HISS 0.36 eV (17%), r²SCAN 0.39 eV (18%). At the Si and Ge of a channel, its barriers counted from H₂ in the gas were on average 0.33 eV too low (21%), and its energies to free an H atom 0.48 eV too high (18%). Some of the measured barriers count from H₂ dissolved in the oxide, which could move that first error by 0.1 eV (6%) either way. Those are all in Si, SiGe, SiC or SiO₂, and no other material's, passivant's or step's energy was checked."], "members": [{"member": "at a depth of -0.5 Å (O238, which was bonded to two Hf, one In and one Zn)", "note": "In r²SCAN another route's start, with the reactants placed otherwise, lies 0.68 eV under this one's, so the barrier from there is that much higher.", "HSE06": 0.39, "HISS": 0.42, "r²SCAN": 0.24}, {"member": "at a depth of 2.0 Å (O133, which was bonded to two Ga, one In and one Zn)", "note": "In HSE06 and r²SCAN the program warned that an end may lie above its minimum, which would make the barrier from it too low. In HSE06 an atom over 5 Å away moves by over 0.4 Å between the ends, so the energies may include a change in the stack itself. In HSE06 and r²SCAN the top still has the end's bonds unstretched. They change between other images, where a top of their own wasn't climbed, and could be higher. In HSE06 the path dips at least 0.19 eV under its start on that side of the top, so the barrier from that dip is higher. In r²SCAN the path dips at least 0.07 eV under its start on that side of the top, so the barrier from that dip is higher. The two paths differ in whether In37–O220, O67–Hf145, Hf153–O184, In31–O61, Zn52–O220 and Zn43–O69 change, so some of the functionals' spread may come from that.", "HSE06": 0.4, "HISS": 0.24, "r²SCAN": 0.54}, {"member": "at a depth of 2.6 Å (O102, which was bonded to two In, one Ga and one Zn)", "note": "In HSE06 and r²SCAN the end reacted as it relaxed, so it was relaxed again with Ga13–H261, Zn52–H261 and In36–H261 held apart, at about a learned potential's distance. It is no minimum, and energies that count from it depend on that distance. In HSE06 and r²SCAN the end's H₂ is stretched, so it is bound to the site and not free. In HSE06 and r²SCAN the program warned that the band's barrier is doubtful. In HSE06 and r²SCAN no point of the path is higher than its end, which stands for the top. The two paths differ in whether Zn52–O220 and In39–O204 change, so some of the functionals' spread may come from that.", "HSE06": 1.7, "HISS": 1.75, "r²SCAN": 1.62}, {"member": "at a depth of 6.7 Å (O122, which was bonded to two Ga and one Zn)", "note": "In r²SCAN the end's H₂ is stretched, so it is bound to the site and not free. In r²SCAN the end lies under 0.03 eV below the top, and so is hardly a minimum. In r²SCAN another route's start, with the reactants placed otherwise, lies 0.36 eV under this one's, so the barrier from there is that much higher.", "r²SCAN": 1.17}]}]}